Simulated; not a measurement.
{"formula": "Ag12Au3In", "space_group": "P4/mmm", "property": "orbital make-up of the electronic states", "method": {"name": "r²SCAN, with Löwdin's projections of the states", "program": "our DFT code", "known_error": "In our tests on 61 crystals, our DFT code and VASP agreed within 0.05 eV on a centre and 1 point on a share nine times in ten, but another choice of orbitals often changes a share by 10 to 60% of itself, and typically moves a centre by 0.1 eV, or by 0.3 for an early metal's d and 0.7 for a metal's p."}, "notes": ["Our DFT code projects the states on free atoms' orbitals, made orthogonal by Löwdin's method, and our own script averages over energy, so counts and shares are approximate.", "A shell's centre is the mean energy of the middle 80% of its filled states, over all its element's atoms, and its marks are the means around their 10% and 90% points. Its count includes its share of the bonds, so a formally empty shell has one too.", "Energies are from the Fermi level, and states are counted down to −12 eV, or −17 for In 5s and In 5p. A shell may have gaps between its marks, so its centre is a mean and needn't be a level. Weight in a distant band can pull a mark far out, and the centre too.", "Densities of states are of both spins, and are converged to about 5%, except beside narrow peaks and in dips. Those at the Fermi level are averaged over about 0.1 eV, so beside a steep edge they take in its tail.", "These states are calculated without spin–orbit coupling, which would split Au 5d and In 5p."], "caution": "Some of these results are doubtful; see the notes after them.", "values": {"filled_shells": {"Ag 4d": {"electrons_per_atom": 9.9, "centre_eV": -4.81, "lower_mark_eV": -6.2, "upper_mark_eV": -3.3}, "Au 5d": {"electrons_per_atom": 9.8, "centre_eV": -4.29, "lower_mark_eV": -6.1, "upper_mark_eV": -2.9}, "In 5s": {"electrons_per_atom": 1.4, "centre_eV": -5.96, "lower_mark_eV": -8.5, "upper_mark_eV": -1.1}, "In 5p": {"electrons_per_atom": 2.6, "centre_eV": -3.43, "lower_mark_eV": -6.6, "upper_mark_eV": -0.5}}, "states_at_the_fermi_level_per_eV_per_atom": 0.26, "mean_states_per_eV_per_atom_in_ranges_from_the_fermi_level": {"−1.5 to 0 eV": 0.25, "−0.3 to 0 eV": 0.28, "0 to 0.3 eV": 0.27, "0 to 1.5 eV": 0.26}, "shares_at_the_fermi_level_percent": {"Ag 4d": 12, "In 5p": 12, "Au 5d": 4, "In 5s": 3, "the rest": 69}, "states_at_the_fermi_level_per_eV_per_atom_of_its_element": {"Ag 4d": 0.042, "Au 5d": 0.061, "In 5s": 0.12, "In 5p": 0.48}}, "structure": {"cell": {"a": 4.134, "c": 16.445}, "sites": [["Ag", "1a", 0, 0, 0], ["Ag", "1b", 0, 0, 0.5], ["Ag", "2g", 0, 0, 0.2469], ["Ag", "4i", 0, 0.5, 0.1233], ["Ag", "4i", 0, 0.5, 0.3708], ["Au", "1c", 0.5, 0.5, 0], ["Au", "2h", 0.5, 0.5, 0.2461], ["In", "1d", 0.5, 0.5, 0.5]], "relaxed_in": "r²SCAN", "starting_structure": "a calculated one from the Alexandria database"}, "ground_state": {"method": "r²SCAN", "program": "our DFT code", "energy_above_hull_meV_per_atom": 14, "magnetic_order": "none"}, "notes_on_the_results": {"notes": ["Within 1.5 eV of the Fermi level the density of states, per eV and atom and averaged over about 0.1 eV, is highest (0.29) at −0.05 eV. Within 1.5 eV of the Fermi level it is lowest (0.23) at −1.00 eV.", "The rest of the states lies in shells that aren't named, such as most elements' outer s, or in no orbital, as between the atoms. At the Fermi level it is so large that the named shells are a poor description. Most metals' empty p shells aren't projected on, so their neighbours' counts and shares take in part of that weight."]}, "run_times": {"this_property": ["Our DFT code, r²SCAN single point with density of states (16 atoms, 243 k-points, 1,024-point k-mesh for the density of states): 86 s on 16 vCPUs (Intel Xeon)."]}}